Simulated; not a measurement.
{"formula": "Ba2AlNbO6", "space_group": "R-3m", "property": "spin–orbit splittings at the band edges", "method": {"name": "r²SCAN with spin–orbit coupling", "program": "dft", "known_error": "In our tests on 11 semiconductors with no atom heavier than tellurium, r²SCAN's split-off energies were typically 5% under the measured ones (in Carrier and Wei, arXiv:cond-mat/0403409), while its gaps are usually too narrow, and its spin splittings have had only one test against measurement (Sakano et al., arXiv:1205.3005)."}, "notes": ["The bands, and so the gap, were made self-consistent with spin–orbit coupling, with no atom moved.", "The crystal has an inversion, which with time reversal keeps every level twofold, so no band's spins are split.", "The remaining notes are on the crystal's structure and ground state.", "In a wide-gap oxide of Ti, V, Nb, Ta, Mo or W, the gap in r²SCAN is typically 0 to 15% below the measured edge of absorption, by our tests."], "structure": {"cell": {"a": 5.757, "c": 28.102}, "sites": [["Ba", "6c", 0, 0, 0.1323], ["Ba", "6c", 0, 0, 0.2822], ["Al", "3a", 0, 0, 0], ["Al", "3b", 0, 0, 0.5], ["Nb", "6c", 0, 0, 0.4064], ["O", "18h", 0.1486, 0.8514, 0.4568], ["O", "18h", 0.163, 0.837, 0.0388]], "relaxed_in": "r²SCAN", "starting_structure": "a calculated one from the Alexandria database"}, "values": {"r²SCAN_gap_without_the_coupling_eV": 3.19, "r²SCAN_gap_with_the_coupling_eV": 3.19, "valence_top_at": "Γ", "conduction_bottom_at": "Γ", "valence_spin_splitting_meV": 0, "valence_spin_splitting_coefficient_α_eV_Å": 0, "conduction_spin_splitting_meV": 0, "conduction_spin_splitting_coefficient_α_eV_Å": 0}, "ground_state": {"method": "r²SCAN", "program": "dft", "energy_above_hull_meV_per_atom": 37, "magnetic_order": "none"}, "notes_on_the_results": {"notes": ["Without the coupling, neither edge is a threefold level that lies clear of the other bands, so no split-off energy is given.", "The remaining notes are on the crystal's structure and ground state.", "Another structure of this formula, one built by analogy with a form of Sr₂AlNbO₆, in space group Fm-3m, lies 27 meV per atom below the crystal."]}, "run_times": {"this_property": ["r²SCAN+SOC single point with band energies (20 atoms, 32 k-points, with a search for the band edges over many further k-points): 16 s on 16 vCPUs (AMD EPYC)."]}}